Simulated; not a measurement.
{"step": "cyclo[C(CCH)CCHCHCH]* → cyclo[C(CC)CCHCHCH]* + H*", "face": "NiAl(110)", "about": "Part of a network of reactions for the thermal atomic layer deposition of NiAl on itself. The slab was cut from the crystal at rev-vdW-DF2's lattice (a = 2.881 Å), and is 6.2 Å thick, with its lowest 50% of atoms held and Al and Ni outermost. In rev-vdW-DF2 it had the lowest surface energy of 8 endings of 5 low-index faces that aren't polar, each in its smallest cell, at chemical potentials midway between those of the film's equilibria with its two neighbouring solids. In rev-vdW-DF2's tests of this slab with Cl, CO and an adatom, a finer k-mesh than the energies' moved an energy of adsorption by up to 0.02 eV (1.2%), a wider cell (where the site was the same) by 0.01 eV (1.1%), and more held layers by 0.04 eV (2.9%), where the percentages are of those energies' mean size.", "method": "Plane-wave PAW DFT in our DFT code. rev-vdW-DF2 made the structures and vibrations, from starts that learned potentials proposed, and r²SCAN+rVV10, optB88-vdW and RPBE are single points on those structures. optB88-vdW is close kin to rev-vdW-DF2, so their agreement shows little, and RPBE has no dispersion, so it binds large fragments too weakly. A star marks what is adsorbed. Each fragment is alone in its cell on a clean face, where a film that grows is crowded and rough. Energies are electronic, with no zero-point energy unless they say so. The slab is Al32Ni32, with its lowest 32 atoms held, in a cell of 0.94 nm² by 25 Å, with a dipole correction. Its k-mesh is 2×2 shifted for structures and 3×3 for energies, which are extrapolated from a Gaussian smearing of 0.2 eV. Each energy had a search for lower electronic states. rev-vdW-DF2's also tested for a magnet, and the other methods have spin only where it found one. Wavenumbers are with the slab held still, so by the reduced mass the stretch of a bond to one of its atoms is too low, by up to about half where that atom is much the lighter. Reactants and products are each at their lowest found, and apart, from runs that aren't among those timed here. Atoms count as bonded within 1.22 times the sum of their covalent radii plus 0.1 Å, and hollows of different stacking aren't told apart.", "search": "The learned potential PET-MAD began 18 scans and 40 guesses with the bonds half made, and refined the lowest, which it also tried at 24 other places. Another learned potential climbed from 32 copies of the lowest tops. DFT tried 2 of the lowest paths, and a lower one may exist. Moves between sites and conformers are taken to be faster than the step. One calculator jumped between all these structures, which is the likely cause of any warning on its trajectory's energy.", "known_errors": ["Against 15 barriers of small molecules on Ru, Rh, Ir and NiAl, derived from measurements (three are those of functionals that match molecular beams, one of them RPBE), the mean absolute error was 0.41 eV (46% of the mean size) in rev-vdW-DF2, 0.50 (55%) in r²SCAN+rVV10, 0.35 (39%) in optB88-vdW and 0.16 (18%) in RPBE. On average rev-vdW-DF2 put the 7 from the gas 0.56 eV (77%) too low, the 5 splittings on the surface 0.29 eV (31%) too low and the 3 recombinations 0.28 eV (22%) too high. In rev-vdW-DF2, 29 differences between them of over 0.2 eV (0.87 on average) were 58% off, and 86% had the right sign. So rev-vdW-DF2 missed our pass mark (0.2 eV and 25%, with differences under 50% off and 85% right in sign). RPBE met it. Trends between faces are barely tested. No measured case had a halogen, a precursor or a large ligand, or was on Mo or a silicide.", "A random 162 steps were searched again on PET-MAD alone, about three times as hard and from another seed. In rev-vdW-DF2 its top was over 0.1 eV lower (about 14% of a typical barrier) in 24, and that much higher in 11. Only 10 of the lower ones were converged saddles that lead to the products, and those were at most 0.5 eV lower.", "As a test of the program alone, VASP made r²SCAN+rVV10 single points on the same structures for 1099 steps of smaller fragments without spin. Its barriers differed from our DFT code's by a mean 0.004 eV (0.6% of their mean size), and by at most 0.03."], "outcome": "The top is a saddle that was converged on DFT's forces, with a negative curvature along its mode. DFT relaxations from its two sides gave the structures before and after it. Those could stop at 0.05 eV/Å, so either may be a shelf and no true minimum.", "top_above_the_reactants_eV": {"rev-vdW-DF2": 1.02, "r²SCAN+rVV10": 1.04, "optB88-vdW": 1.03, "RPBE": 1.11, "range": "0.09 eV, 9% of their mean size (0.02 eV without RPBE)"}, "reaction_energy_eV": {"rev-vdW-DF2": 0.24, "r²SCAN+rVV10": 0.17, "optB88-vdW": 0.25, "RPBE": 0.32, "range": "0.15 eV, 61% of their mean size (0.08 eV without RPBE)", "signs": "agree"}, "rates": {"about": "By transition-state theory, at kT/h over the highest in free energy of the top and the two sides, with no tunnelling, diffusion or count of equivalent paths. Where two fragments meet, a constant is per site, and is to be multiplied by both coverages. The adsorbate's atoms vibrate harmonically on a rigid slab, with imaginary modes and those under 50 cm⁻¹ raised to that, which understates the entropy of what is loosely bound.", "°C": [200, 300, 400], "forward": {"rev-vdW-DF2_zero_point_change_to_the_top_eV": -0.13, "rev-vdW-DF2_prefactor_over_the_top_at_300_°C_per_s": "8.8e+12", "log10_rate_constant_per_s": {"rev-vdW-DF2": [3.5, 5.2, 6.4], "r²SCAN+rVV10": [3.2, 5.0, 6.2], "optB88-vdW": [3.2, 5.0, 6.2], "RPBE": [2.5, 4.3, 5.7], "range": [1.0, 0.9, 0.7], "range_without_RPBE": [0.3, 0.2, 0.2]}}, "backward": {"rev-vdW-DF2_zero_point_change_to_the_top_eV": -0.02, "rev-vdW-DF2_prefactor_over_the_top_at_300_°C_per_s": "8.9e+12", "log10_rate_constant_per_s": {"rev-vdW-DF2": [4.8, 6.3, 7.3], "r²SCAN+rVV10": [3.9, 5.5, 6.6], "optB88-vdW": [4.8, 6.2, 7.3], "RPBE": [4.7, 6.2, 7.2], "range": [0.9, 0.8, 0.7], "range_without_RPBE": [0.9, 0.8, 0.7]}}}, "in_rev-vdW-DF2": {"apart": {"cyclo[C(CCH)CCHCHCH]*": "C to 1 Al and 2 Ni (×2); C to 1 Al; C to 2 Al and 1 Ni", "cyclo[C(CC)CCHCHCH]*": "C to 1 Al and 2 Ni; C to 1 Al and 1 Ni (×2); C to 1 Al", "H*": "H to 1 Al and 2 Ni"}, "along_the_path": {"before": {"eV_against_the_top_on_the_structures_mesh": -1.0, "parting_C1–H2_Å": 1.1, "bonded": "C to 1 Al and 2 Ni (×2); C to 1 Al; C to 2 Al and 1 Ni"}, "top": {"eV_against_the_top_on_the_structures_mesh": 0.0, "parting_C1–H2_Å": 1.6, "bonded": "C to 1 Al and 2 Ni; H to 1 Ni; C to 1 Al and 1 Ni (×2); C to 1 Al"}, "after": {"eV_against_the_top_on_the_structures_mesh": -0.76, "parting_C1–H2_Å": 2.95, "bonded": "C to 1 Al and 2 Ni; H to 1 Al and 2 Ni; C to 1 Al and 1 Ni (×2); C to 1 Al"}}, "at_the_top": {"bonds_to_the_slab_Å": {"C1–Al(s)": [2.0], "C1–Ni(s)": [2.01, 2.14], "H2–Ni(s)": [1.51], "C3–Ni(s)": [1.95], "C3–Al(s)": [2.26], "C4–Al(s)": [2.3], "C5–Al(s)": [2.0], "C5–Ni(s)": [2.13]}, "own_bonds_Å": {"C1–C3": 1.35, "C3–C4": 1.4, "C4–C5": 1.49, "C5–C6": 1.41, "C6–C8": 1.44, "C4–C10": 1.44, "C8–C10": 1.38}, "bader_charge_e": -2.17, "bader_charges_e": {"C1": -0.76, "C3": -0.45, "C4": -0.18, "C5": -0.74, "C6": -0.07, "C8": -0.03, "C10": -0.03}, "work_function_eV": {"clean": 4.89, "with_it": 4.46}, "d_band_centre_of_the_bonded_atoms_when_clean_eV": -1.53, "largest_move_of_a_slab_atom_Å": 0.23, "wavenumbers_cm-1": "845i 66 131 196 227 240 281 318 359 387 502 568 608 619 637 737 788 812 889 905 1022 1051 1131 1181 1218 1317 1356 1458 1579 1780 3105 3118 3134", "structure_Å": "C1 0.00 0.00 1.14; H2 -1.09 -1.14 1.41; C3 -0.41 1.25 1.44; C4 -1.35 2.09 2.04; C5 -1.49 3.50 1.56; C6 -2.43 4.09 2.43; H7 -2.66 5.15 2.48; C8 -2.87 3.12 3.39; H9 -3.60 3.31 4.18; C10 -2.22 1.92 3.18; H11 -2.32 1.00 3.75; Al(s) 1.47 -0.85 0.09; Ni(s) 0.63 1.58 -0.17; Ni(s) -1.27 -0.98 -0.08; Al(s) -2.07 1.54 -0.07; Al(s) -0.21 3.95 0.08; Ni(s) -2.83 3.89 -0.05"}}, "run_times": ["a search for a fragment's poses with the learned potential PET-MAD (75 atoms): 476 s on 16 vCPUs (Intel Xeon).", "a search for a step's saddles with the learned potential PET-MAD (75 atoms): 728 s on 16 vCPUs (AMD EPYC).", "rev-vdW-DF2 search for a saddle and its ends in our DFT code, with the learned potential PET-MAD choosing the steps (75 atoms): 553 s on 16 vCPUs (AMD EPYC).", "rev-vdW-DF2 relaxation of a slab in our DFT code (64 atoms): 23 s on 16 vCPUs (AMD EPYC).", "rev-vdW-DF2 single point on a slab in our DFT code, with a search for lower electronic states, 3 runs (64 to 75 atoms): 12 to 268 s each on 16 vCPUs (AMD EPYC).", "r²SCAN+rVV10 single point on a slab in our DFT code, with a search for lower electronic states, 2 runs (64 to 75 atoms): 68 to 135 s each on 16 vCPUs (AMD EPYC).", "optB88-vdW single point on a slab in our DFT code, with a search for lower electronic states, 2 runs (64 to 75 atoms): 25 to 43 s each on 16 vCPUs (AMD EPYC).", "RPBE single point on a slab in our DFT code, with a search for lower electronic states, 2 runs (64 to 75 atoms): 17 to 32 s each on 16 vCPUs (AMD EPYC).", "searches for saddles and their ends with a learned potential, and not DFT (75 atoms): 24 s on one shared H100.", "rev-vdW-DF2 force constants of an adsorbate by finite differences in our DFT code, 2 runs (75 atoms): 376 to 433 s each on 16 vCPUs (AMD EPYC)."]}